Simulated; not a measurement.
{"formula": "Sm4Ge3S12", "space_group": "R3c", "property": "lattice thermal conductivity", "of": {"temperature_K": 300}, "method": {"name": "the phonons' Boltzmann equation with three-phonon, four-phonon and isotope scattering, and wave-like tunnelling between branches, on forces from r²SCAN", "program": "Our DFT code, phono3py 4.13 and FourPhonon 1.3, with our own scripts for the force constants", "known_error": "In our test of r²SCAN near 300 K on 44 crystals that are bonded in three dimensions, it lay typically 13% above single crystals' measured values and 50% above polycrystals', and one in ten was off by a factor of 2."}, "notes": ["The crystal is taken as perfectly ordered, and any mixing of its elements on one kind of site, as in a solid solution, would usually lower the conductivity, and greatly if their masses differ widely.", "The conductivity is a mean over directions, for the perfect lattice as it is at 0 K, whether or not that survives to this temperature.", "The force constants were fitted to the forces in 48 randomly displaced supercells, with Born charges found by perturbation theory in our DFT code with r²SCAN.", "The strongest bonds set the cubic forces' share, which says little of a loosely held atom.", "The carriers' medians are weighted by the heat that each mode carries, and that of the free path needn't be the product of the other two. These medians follow whichever modes still carry the heat, so more scattering can raise them.", "Branches are counted from the lowest at each wavevector.", "The phonons' mesh has 135 wavevectors, and a listed mode's share of the heat is that of all its equivalent wavevectors together. The modes nearest Γ also stand for the longer waves that the mesh misses, so their shares, and those of the lowest frequencies, depend on the mesh. The four-phonon rates are sampled at random, so the lifetime and share of a mode that is scattered mostly that way can be far off.", "Tunnelling between branches is in the conductivity, and is left out of the shares of the heat and of the medians.", "The 4f levels of Sm, which scatter phonons and hold heat in a real crystal, are left out.", "An element's sites are numbered in the order in which the structure lists them.", "Wavevectors q are in the reciprocal axes of the conventional cell. After ≡ comes the shortest equivalent one.", "Our tests of these vibrations against measurement had no crystal with a partly filled 4f shell in the core.", "The remaining notes are on the crystal's structure and ground state.", "Sm is calculated as trivalent, with its 4f electrons held in the core, so their moment and levels are left out. Its PAW file is pslibrary's, regenerated with an added f projector that was set by agreement with VASP.", "Sm's empty 4f level may really lie below the conduction band, and narrow the gap.", "The gap in r²SCAN is usually too narrow, unless a real 4f level lies inside it."], "structure": {"cell": {"a": 19.312, "c": 7.896}, "sites": [["Sm", "6a", 0, 0, 0], ["Sm", "18b", 0.0064, 0.2345, 0.2154], ["Ge", "18b", 0.1467, 0.4678, 0.3299], ["S", "18b", 0.0633, 0.3927, 0.5317], ["S", "18b", 0.0884, 0.2023, 0.505], ["S", "18b", 0.1231, 0.0592, 0.2498], ["S", "18b", 0.1516, 0.3789, 0.1637]], "relaxed_in": "r²SCAN", "starting_structure": "a calculated one from the Materials Project"}, "values": {"conductivity_W_per_m_K": 0.53, "conductivity_by_axis_W_per_m_K": {"a": 0.41, "b": 0.41, "c": 0.78}, "isotopically_pure_conductivity_W_per_m_K": 0.53, "conductivity_in_100_nm_grains_W_per_m_K": 0.5, "conductivity_by_axis_within_one_100_nm_grain_W_per_m_K": {"a": 0.39, "b": 0.39, "c": 0.71}, "frequency_below_which_heat_is_carried_in_100_nm_grains_cm-1": {"50%": 39, "90%": 133}, "percent_of_heat_by_the_lowest_three_branches_in_100_nm_grains": 35, "lattice_thermal_diffusivity_mm2_per_s": 0.32, "isochoric_heat_capacity_MJ_per_m3_K": 1.67, "heat_carriers": {"median_free_path_nm": 3.9, "median_speed_km_per_s": 1.6, "median_lifetime_ps": 2.5, "percent_of_heat_capacity_that_carries_half_the_heat": 0.96}, "frequency_below_which_heat_is_carried_cm-1": {"50%": 39, "90%": 128}, "percent_of_heat_by_frequency_cm-1": {"0 to 25": 23, "25 to 50": 45, "50 to 75": 9, "75 to 100": 6, "100 to 125": 5, "125 to 150": 3, "150 to 175": 2, "175 to 200": 1, "200 to 225": 1, "over 225": 5}, "percent_of_heat_by_branch": {"1": 12, "2": 17, "3": 6, "4": 3, "5": 24, "6": 3, "7 to 114": 34}, "modes_that_carry_the_most_heat": [{"branch": 5, "at": "q = (0, 0, 1/5)", "equivalent_wavevectors": 2, "frequency_cm-1": 39, "speed_km_per_s": 4.3, "lifetime_ps": 10, "percent_of_heat": 11.6}, {"branch": 2, "at": "q = (1/3, 0, 0)", "equivalent_wavevectors": 6, "frequency_cm-1": 14, "speed_km_per_s": 1.9, "lifetime_ps": 16, "percent_of_heat": 6.4}, {"branch": 5, "at": "q = (1/3, 0, 0)", "equivalent_wavevectors": 6, "frequency_cm-1": 28, "speed_km_per_s": 3.0, "lifetime_ps": 5.9, "percent_of_heat": 6.2}, {"branch": 2, "at": "q = (0, 1/3, 1/5)", "equivalent_wavevectors": 6, "frequency_cm-1": 24, "speed_km_per_s": 2.2, "lifetime_ps": 4.7, "percent_of_heat": 2.9}, {"branch": 5, "at": "q = (1/3, 0, 1/5)", "equivalent_wavevectors": 6, "frequency_cm-1": 42, "speed_km_per_s": 2.5, "lifetime_ps": 3.4, "percent_of_heat": 2.9}, {"branch": 1, "at": "q = (1/3, 0, 1/5)", "equivalent_wavevectors": 6, "frequency_cm-1": 20, "speed_km_per_s": 2.2, "lifetime_ps": 4.3, "percent_of_heat": 2.8}, {"branch": 1, "at": "q = (0, 0, 1/5)", "equivalent_wavevectors": 2, "frequency_cm-1": 18, "speed_km_per_s": 2.0, "lifetime_ps": 7.3, "percent_of_heat": 1.9}, {"branch": 2, "at": "q = (0, 0, 1/5)", "equivalent_wavevectors": 2, "frequency_cm-1": 18, "speed_km_per_s": 2.0, "lifetime_ps": 7.3, "percent_of_heat": 1.9}], "heat_capacity_weighted_anharmonic_linewidth_percent_of_frequency": 4.0, "cubic_forces_at_classical_thermal_displacements_percent_of_harmonic": 17, "four_phonon_percent_of_heat_carrying_phonons_scattering": 20, "tunnelling_percent_of_conductivity": 46}, "ground_state": {"method": "r²SCAN", "program": "our DFT code", "energy_above_hull_meV_per_atom": 0, "magnetic_order_without_4f_moments": "none"}, "notes_on_the_results": {"notes": ["The conductivity would be 17% higher without four-phonon scattering, and 2% lower in the relaxation-time approximation.", "Our own correction for the longest sound waves, which phono3py's mesh samples poorly, gives 10% of the conductivity.", "The grains' walls are taken to scatter every phonon. The conductivity in grains includes 0.24 W/(m K) of tunnelling, which was calculated again with the walls' scattering added to the modes' widths. The values by axis within one grain include tunnelling.", "Tunnelling isn't calculated again for the mean values without four-phonon scattering and with one isotope of each element, but is held at 0.24 W/(m K).", "By the fitted force constants, the lowest optical mode at Γ is 16 cm⁻¹, with 73% of its kinetic energy on Sm (71% on Sm2) and 21% on S; and the lowest mode of the waves that double the cell, at q = (0, 1/2, 1) ≡ (1/2, 1/2, 0), is 21 cm⁻¹, with 73% of its kinetic energy on Sm (66% on Sm2) and 19% on S. Under 40 cm⁻¹ the fit can be off by tens of cm⁻¹, and can hide a weak instability. A mode can be low because its atoms are heavy, so these shares needn't show which atom is held most loosely.", "A separate calculation of its harmonic spectrum, by frozen waves, found no imaginary mode at its own wavevectors."]}, "run_times": {"this_property": ["Drawing of randomly displaced supercells: 3 s on 4 vCPUs (AMD EPYC).", "Our DFT code, r²SCAN single point, 52 runs: from 13 s (152 atoms, 2 k-points) to 3.8 min (190 atoms, 2×2×2 k-mesh) on 16 vCPUs, summing to 48 min.", "Our DFT code, r²SCAN DFPT permittivity and Born charges with their ground state (38 atoms, 28 k-points, 192-point k-mesh for the field's response in a reduced basis): 23 min on 16 vCPUs (Intel Xeon).", "phono3py and FourPhonon, phonon Boltzmann transport with three-phonon scattering and randomly sampled four-phonon processes, after a fit of force constants to given forces (38 atoms, 135 three-phonon q-points): 6.3 min on 16 vCPUs (AMD EPYC).", "Together these used 20 vCPU-hours."]}}